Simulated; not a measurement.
{"material": "amorphous Ta₇₃Hf₂₁Lu₆ oxide", "family": "amorphous high-κ oxides", "design": {"base": "Ta", "second": "Hf", "second_percent": 21, "third": "Lu", "third_percent": 6, "fourth": null, "fourth_percent": 0, "nitrogen": 0}, "nominal_atomic_percent": {"Hf": 6.3, "Lu": 1.8, "O": 70.01, "Ta": 21.89}, "method": "One cell of this glass, which learned potentials quenched from the melt and DFT then relaxed. One cell's values scatter about the glass's. Springs kept the hot anions from pairing. So fast a quench leaves more disorder than a real glass has, and the composition may really crystallise or unmix. VASP then calculated the cells in r²SCAN+rVV10 at one k-point, without spin. A cell counts as relaxed if no force is over 0.15 eV/Å. A learned potential proposes how the ions follow a strain or a field, and directions in which it slides are pinned. That can leave one cell's modulus a fifth too high. The moduli are Voigt's averages, an upper bound. Neighbours are counted within 1.32 times the cation's usual distance to its three nearest anions, and their means are over the cations. The mean bond length averages each kind of bond's median. The formation energy is from the elements' crystals and molecules, whose runs had their own cutoff and k-meshes, with no correction. The electrons' responses are plain r²SCAN's. The spectrum is of independent electrons on a finer mesh, with the empty bands raised by HSE06's shift. Tauc's line is fitted where α is 30,000 to 200,000 per cm, and no gap is given where it ends well below the cells' lowest transitions. The index is at 633 nm, from ε∞ in a finite field, with that spectrum's dispersion.", "check_against_measurements": {"summary": "Against measurements on dense films and bulk glasses of oxides and oxynitrides, this method's mean error, and its root-mean-square error in a change, were: density 1% low and 5% (45 cases); Young's modulus 18% low and 21% (29 cases); index 1% high and 3% (34 cases); dielectric constant κ 3% low and 37% (76 cases); Tauc gap 13% low and 23% (31 cases, and 1 with no value). Over amorphous materials of all sorts, they were 1% high and 2% for 50 bond lengths, and 1% high and 13% for 53 coordination numbers. No formation energy or thermal conductivity was compared.", "properties": {"density": {"bar": "met", "least_change_taken_as_resolved": "12%"}, "Young's modulus": {"bar": "missed, with an error in a change of 21% (23% among films), against a bar of 11% and 64% for predicting no change", "least_change_taken_as_resolved": "26%"}, "refractive index": {"bar": "missed, with an error in a change of 4.1% among films, against a bar of 3.5% and 19% for predicting no change", "least_change_taken_as_resolved": "7%"}, "dielectric constant κ": {"bar": "missed, with an error in a change of 37% (45% among films), against a bar of 15% and 90% for predicting no change", "least_change_taken_as_resolved": "57%"}, "Tauc gap": {"bar": "missed, with an error in a change of 23%, against a bar of 9% and 39% for predicting no change", "least_change_taken_as_resolved": "26%"}, "mean bond length": {"bar": "missed, with an error in a change of 2.7% among films, against a bar of 2% and 22% for predicting no change", "least_change_taken_as_resolved": "4%"}, "mean coordination number": {"bar": "missed, with an error in a change of 13% (15% among films), against a bar of 10% and 69% for predicting no change", "least_change_taken_as_resolved": "17%"}}}, "atoms_in_the_cell": {"Hf": 6, "Lu": 2, "O": 70, "Ta": 22}, "density_g_per_cm3": 7.791, "youngs_modulus_gpa": 110.096, "mean_coordination": 5.767, "mean_bond_length_angstrom": 2.003, "formation_energy_ev_per_atom": -3.192, "static_dielectric_constant": 18.852, "refractive_index": 2.07, "tauc_gap_ev": 4.835, "bulk_modulus_gpa": 80.328, "shear_modulus_gpa": 43.291, "electronic_dielectric_constant": 4.122, "hse06_gap_between_levels_at_gamma_ev": 4.688, "failures": [], "structure_from_the_learned_potential": {"cubic_cell_side_angstrom": 11.27, "positions_angstrom": {"Hf": [[0.102, 0.001, 8.311], [5.087, 6.681, 6.871], [0.421, 7.695, 3.343], [0.257, 5.614, 5.578], [10.154, 5.851, 8.616], [3.749, 3.808, 5.303]], "Lu": [[3.625, 3.629, 1.359], [3.709, 8.793, 1.362]], "O": [[7.041, 6.5, 6.613], [3.511, 0.149, 6.308], [2.902, 5.848, 9.908], [7.425, 2.891, 9.688], [6.507, 10.908, 6.904], [0.097, 8.786, 8.548], [0.039, 1.005, 4.551], [9.531, 8.219, 11.202], [9.027, 5.344, 10.329], [5.738, 9.874, 1.048], [9.364, 10.358, 7.808], [2.283, 10.984, 3.962], [10.626, 3.798, 5.475], [9.034, 1.081, 5.877], [8.598, 8.794, 5.787], [0.717, 6.179, 7.672], [10.154, 6.735, 4.276], [5.094, 8.612, 6.386], [6.989, 1.204, 2.341], [2.11, 3.469, 8.799], [5.057, 4.225, 10.808], [4.201, 6.06, 5.066], [10.542, 10.372, 10.351], [1.999, 8.005, 0.276], [3.001, 6.974, 7.386], [7.306, 8.524, 2.578], [4.68, 8.279, 10.697], [8.966, 7.474, 8.618], [1.931, 4.556, 6.196], [2.95, 9.335, 7.776], [1.428, 5.894, 3.878], [6.197, 4.437, 2.365], [9.702, 5.981, 6.6], [5.524, 6.444, 8.877], [3.112, 10.796, 1.247], [10.155, 3.157, 0.182], [10.046, 3.906, 8.377], [3.461, 5.967, 1.21], [5.582, 3.115, 4.958], [1.483, 4.281, 0.933], [3.855, 1.985, 11.103], [10.94, 9.248, 2.335], [4.517, 2.137, 8.668], [4.657, 2.113, 2.585], [0.77, 1.446, 7.137], [2.653, 2.203, 5.058], [1.193, 2.003, 10.843], [4.775, 10.503, 9.063], [4.956, 7.276, 2.76], [6.347, 6.502, 0.485], [1.928, 0.163, 9.14], [10.722, 2.986, 2.887], [6.19, 0.724, 10.681], [2.448, 7.998, 3.01], [8.61, 6.088, 1.776], [0.906, 10.247, 6.587], [2.126, 2.014, 2.118], [10.987, 0.717, 1.399], [7.414, 6.223, 4.119], [7.564, 9.573, 9.788], [7.647, 10.664, 4.314], [10.006, 1.35, 9.177], [5.022, 10.812, 3.258], [3.443, 4.373, 3.368], [0.136, 6.123, 10.281], [8.213, 2.875, 3.973], [8.464, 10.583, 1.332], [4.226, 4.67, 7.254], [0.895, 7.796, 5.522], [0.11, 6.556, 1.548]], "Ta": [[6.413, 2.869, 3.284], [9.385, 9.109, 9.298], [3.375, 6.306, 3.382], [9.957, 2.377, 4.57], [4.563, 10.226, 7.189], [8.172, 10.712, 6.138], [4.916, 6.345, 10.577], [10.241, 10.375, 1.005], [6.844, 6.77, 2.392], [0.443, 2.62, 1.326], [2.565, 1.823, 9.663], [5.575, 2.486, 10.09], [5.936, 10.135, 10.473], [6.827, 10.63, 2.612], [8.473, 6.958, 5.502], [2.51, 5.14, 7.958], [1.442, 8.397, 7.25], [1.676, 6.225, 0.183], [9.765, 6.433, 0.417], [1.621, 0.688, 5.581], [9.34, 2.928, 9.781], [3.38, 0.559, 2.718]]}}, "structure_relaxed_by_dft": {"cubic_cell_side_angstrom": 11.16, "positions_angstrom": {"Hf": [[11.065, 0.216, 8.283], [5.066, 6.582, 6.755], [0.434, 7.669, 3.253], [0.273, 5.502, 5.439], [10.051, 6.006, 8.443], [3.701, 3.659, 5.186]], "Lu": [[3.745, 3.594, 1.326], [3.664, 8.74, 1.353]], "O": [[6.997, 6.419, 6.442], [3.372, 0.119, 6.366], [2.926, 5.8, 9.735], [7.387, 2.968, 9.51], [6.405, 10.794, 6.986], [11.046, 8.181, 8.447], [11.133, 0.867, 4.46], [9.482, 7.801, 10.958], [8.804, 5.326, 10.006], [5.682, 9.793, 1.119], [9.288, 10.258, 7.835], [2.187, 10.654, 4.01], [10.471, 3.753, 5.522], [8.973, 1.127, 6.01], [8.507, 8.773, 5.717], [0.76, 6.01, 7.467], [10.045, 6.687, 4.114], [5.014, 8.534, 6.372], [6.916, 1.185, 2.255], [2.105, 3.374, 8.66], [5.046, 4.213, 10.646], [4.223, 5.937, 4.957], [10.468, 10.194, 10.244], [1.98, 7.982, 0.208], [2.975, 6.869, 7.211], [7.343, 8.452, 2.717], [4.666, 8.24, 10.568], [8.579, 7.4, 8.402], [1.94, 4.396, 6.034], [2.844, 9.173, 7.836], [1.429, 5.85, 3.785], [6.016, 4.353, 2.258], [9.651, 6.035, 6.446], [5.507, 6.387, 8.74], [3.069, 10.76, 1.357], [10.121, 3.74, 0.287], [10.051, 3.992, 8.262], [3.521, 5.981, 1.141], [5.592, 3.07, 4.935], [1.614, 4.319, 0.953], [3.881, 1.95, 10.991], [10.946, 9.275, 2.244], [4.473, 2.064, 8.526], [4.613, 2.062, 2.642], [0.665, 1.5, 6.991], [2.701, 1.955, 4.818], [1.18, 2.117, 10.758], [4.603, 10.483, 9.103], [4.949, 7.263, 2.738], [6.35, 6.498, 0.455], [1.753, 0.173, 9.085], [10.725, 3.057, 2.977], [6.212, 0.754, 10.571], [2.455, 7.934, 2.985], [8.506, 5.891, 1.738], [0.793, 10.108, 6.669], [2.099, 1.999, 2.126], [10.712, 0.963, 1.299], [7.343, 6.016, 4.019], [7.454, 9.453, 9.752], [7.585, 10.724, 4.362], [9.931, 1.539, 9.341], [4.976, 10.711, 3.358], [3.345, 4.293, 3.314], [0.194, 5.915, 10.107], [8.182, 2.792, 3.89], [8.387, 10.422, 1.326], [4.216, 4.562, 7.126], [0.876, 7.749, 5.419], [0.159, 6.482, 1.497]], "Ta": [[6.368, 2.825, 3.241], [9.224, 8.855, 9.289], [3.37, 6.228, 3.305], [9.867, 2.313, 4.605], [4.435, 10.094, 7.245], [8.072, 10.635, 6.211], [4.905, 6.294, 10.449], [10.175, 10.409, 0.975], [6.8, 6.726, 2.36], [0.513, 2.734, 1.389], [2.546, 1.775, 9.589], [5.568, 2.46, 9.92], [5.854, 10.05, 10.431], [6.784, 10.522, 2.667], [8.403, 6.941, 5.328], [2.503, 5.035, 7.827], [1.364, 8.214, 7.193], [1.688, 6.186, 0.117], [9.727, 5.983, 0.412], [1.535, 0.537, 5.554], [9.269, 3.226, 9.737], [3.315, 0.552, 2.899]]}}, "run_times": ["melt and quench on the learned potential PET-MAD-S 1.6 (with VASP's single points, to correct its pressure), 6 runs (100 to 104 atoms): 5,385 to 6,778 s each on 4 vCPUs (AMD EPYC).", "r²SCAN+rVV10 relaxation in VASP, 6 runs (100 to 104 atoms): 1,382 to 7,716 s each on 16 vCPUs (AMD EPYC, Intel Xeon).", "r²SCAN response to a field in VASP, 4 runs (100 to 103 atoms): 2,405 to 3,937 s each on 16 vCPUs (AMD EPYC).", "r²SCAN+rVV10 force constants in VASP, 4 runs (100 to 103 atoms): 575 to 1,331 s each on 16 vCPUs (AMD EPYC, Intel Xeon).", "r²SCAN+rVV10 elastic constants in VASP, 6 runs (100 to 104 atoms): 1,142 to 3,613 s each on 16 vCPUs (AMD EPYC).", "HSE06 levels in VASP, 4 runs (100 to 103 atoms): 374 to 619 s each on 16 vCPUs (AMD EPYC).", "r²SCAN optical spectrum in VASP, 4 runs (100 to 103 atoms): 543 to 1,059 s each on 16 vCPUs (AMD EPYC, Intel Xeon)."]}